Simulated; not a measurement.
{"formula": "MnFeF5·2H2O", "space_group": "Imma", "property": "dielectric response", "method": {"name": "r²SCAN+U (U = 1.7 eV on Mn and 2.5 eV on Fe) finite displacements for the vibrations and the Born charges, by forces and Berry phases, and HSE06 perturbation theory for the electronic permittivity, at 0 K, in its magnetic order", "program": "dft", "known_error": "In our tests of this method on magnetic insulators in which HSE06 gave a value, most of them with a U, the electronic permittivity was typically 5% from the measured one (12 crystals, whose mean errors reached 10%), and the static one typically 7% (15, many measured at room temperature, whose mean errors reached 21%), but no tested crystal was molecular or hydrogen-bonded."}, "notes": ["Perturbation theory here doesn't take r²SCAN with spin, so the electronic permittivity is HSE06's, on the same structure.", "Harmonic stretches of bonds to H lie several per cent above the real ones.", "Any group that turns in the real crystal, and would add to the static permittivity, is held here in one orientation.", "The indices and the reflectance, at normal incidence, hold well below the gap and above the vibrations, and the polarisability is by Clausius and Mossotti's relation. A single permittivity is a mean over directions, and the single index and the reflectance follow from the mean electronic permittivity. The principal indices are listed lowest first, and the birefringence is their spread.", "Tensors have x along a and y in the plane of a and b, and a Born tensor is that of the atom at its site's listed position, with a row for each direction of the field. An element's sites are numbered in the structure's order.", "The listed frequencies are harmonic, at Γ and transverse, with each degenerate set given once. Stability away from Γ wasn't calculated.", "The remaining notes are on the crystal's structure and ground state.", "In our tests on five chlorides and bromides, the gap in r²SCAN with a U was up to 1.5 eV too narrow. We have tested no fluoride, whose gap may be several eV too narrow.", "r²SCAN+U can choose the wrong magnetic order, or give one to a crystal that really has none."], "caution": "The crystal's structure or ground state is in some doubt; see the notes after the results.", "values": {"static_permittivity": 7.31, "electronic_permittivity": 2.37, "ionic_permittivity": 4.94, "refractive_index": 1.54, "principal_refractive_indices": [1.518, 1.537, 1.56], "birefringence": 0.042, "reflectance_below_the_gap": 0.045, "electronic_polarisability_Å3_per_formula_unit": 10.3, "static_permittivity_tensor": [[6.3, 0, 0], [0, 9.08, 0], [0, 0, 6.54]], "electronic_permittivity_tensor": [[2.36, 0, 0], [0, 2.43, 0], [0, 0, 2.3]], "born_charges_e": [{"site": "Mn", "mean": 2.35, "tensor": [[2.37, 0, 0], [0, 2.33, 0], [0, 0.09, 2.35]]}, {"site": "Fe", "mean": 3.61, "tensor": [[3.74, 0, 0.06], [0, 3.81, 0], [0.24, 0, 3.28]]}, {"site": "O", "mean": -0.98, "tensor": [[-0.99, 0, 0], [0, -0.8, 0.1], [0, 0.13, -1.14]]}, {"site": "H", "mean": 0.53, "tensor": [[0.67, 0.08, -0.2], [0.14, 0.42, -0.05], [-0.3, -0.04, 0.51]]}, {"site": "F1", "mean": -1.25, "tensor": [[-2.35, 0, 0], [0, -0.71, 0], [0, 0, -0.69]]}, {"site": "F2", "mean": -1.22, "tensor": [[-1.11, -0.3, -0.06], [-0.27, -1.38, -0.6], [-0.05, -0.57, -1.17]]}], "infrared_active_frequencies_cm-1": [74, 84, 99, 107, 114, 135, 150, 151, 170, 172, 178, 235, 240, 263, 304, 311, 321, 352, 362, 384, 414, 460, 461, 467, 468, 482, 578, 592, 1659, 1687, 3585, 3592, 3640], "permittivity_that_each_adds": [0.05, 0.51, 0.02, 0.03, 0.15, 0.71, 0.6, 0.06, 0.07, 0.17, 0.16, 0.45, 0.06, 0.01, 0.05, 0.0, 0.28, 0.01, 0.23, 0.07, 0.28, 0.25, 0.22, 0.3, 0.07, 0.02, 0.0, 0.07, 0.01, 0.0, 0.0, 0.01, 0.02], "other_optical_frequencies_cm-1": [86, 99, 102, 132, 135, 138, 145, 164, 164, 178, 183, 206, 213, 220, 242, 249, 277, 288, 317, 327, 345, 375, 391, 398, 439, 473, 474, 506, 563, 585, 602, 614, 672, 677, 678, 1653, 1690, 3590, 3602, 3633, 3641, 3642], "highest_polar_longitudinal_frequency_cm-1": 3679}, "structure": {"cell": {"a": 7.58, "b": 10.953, "c": 6.614}, "sites": [["Mn", "4a", 0, 0, 0], ["Fe", "4c", 0.25, 0.25, 0.25], ["O", "8h", 0, 0.0678, 0.6948], ["H", "16j", 0.1024, 0.0897, 0.6142], ["F", "4e", 0, 0.25, 0.3269], ["F", "16j", 0.2085, 0.1243, 0.0504]], "relaxed_in": "r²SCAN+U (U = 1.7 eV on Mn and 2.5 eV on Fe)", "starting_structure": "a measured one from the Crystallography Open Database"}, "ground_state": {"method": "r²SCAN+U", "program": "dft", "energy_above_hull_meV_per_atom": 0, "magnetic_order": "ferrimagnetic"}, "notes_on_the_results": {"notes": ["Of the 4.94 that the ions add to the mean permittivity, 0.71 comes from the vibration at 135 cm⁻¹ (kinetic energy 53% Mn and 30% F), 0.60 from that at 150 cm⁻¹ (69% F and 29% Mn) and 0.51 from that at 84 cm⁻¹ (78% O). The polar vibrations' mean frequency, weighted by what each adds and taken over inverse squares, is 160 cm⁻¹.", "The lowest optical vibration's kinetic energy is 78% O and 11% F, and the highest one's 92% H.", "The structure's symmetry forbids piezoelectricity.", "For comparison, the crystal was relaxed again and calculated wholly in PBEsol, with a U of 3.5 eV on Fe and 3.9 eV on Mn. Its volume there is 0.8% smaller. Its gap on the k-mesh is then 1.47 eV. That gives a mean electronic permittivity of 2.77 and a static one of 8.32, with the lowest vibration at 70 cm⁻¹. That relaxation, and any run in PBEsol with phonons or Berry phases, count in this record's times, but not in its values.", "The remaining notes are on the crystal's structure and ground state.", "A non-collinear magnetic order, of which none was calculated, is likely to be lower."]}, "run_times": {"this_property": ["r²SCAN+U finite-difference Γ-point phonons with their ground state (26 atoms, 72 k-points, spin-polarised): 5.2 min on 16 vCPUs (AMD EPYC).", "r²SCAN+U single point with Berry-phase polarisation, 24 runs (26 atoms, 5×5×5 k-mesh, spin-polarised): 12 to 43 s each on 16 vCPUs (AMD EPYC), summing to 12 min.", "HSE06 single point (26 atoms, 16 k-points, spin-polarised): 29 s on 16 vCPUs (AMD EPYC).", "HSE06 DFPT permittivity and Born charges with their ground state (26 atoms, 16 k-points, further k-points of its own for the field's response, spin-polarised): 2.5 min on 32 vCPUs (AMD EPYC).", "PBEsol+U single point (26 atoms, 45 k-points, spin-polarised): 14 s on 4 vCPUs (AMD EPYC).", "PBEsol+U single point (26 atoms, 144 k-points, spin-polarised): 9 s on 16 vCPUs (AMD EPYC).", "PBEsol+U relaxation (26 atoms, 45 k-points, spin-polarised, 7 steps): 14 s on 16 vCPUs (AMD EPYC).", "PBEsol+U single point with band energies, 2 runs (26 atoms, 144 k-points, spin-polarised): 9 s (bands at 20 k-points) and 16 s (bands at 54 k-points) on 16 vCPUs (AMD EPYC).", "PBEsol+U DFPT Γ-point phonons, permittivity and Born charges with their ground state (26 atoms, 96 k-points, further k-points of its own for the field's response, spin-polarised): 2.8 min on 16 vCPUs (AMD EPYC).", "Together these used 7.0 vCPU-hours."]}}